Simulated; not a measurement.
{"material": "amorphous Sc₀.₇Mg₀.₃O₁.₃₅ on monolayer WS₂", "family": "amorphous insulators on monolayer channels", "design": {"channel": "WS2", "host": "Sc", "guest": "Mg", "share": 0.3, "nitrogen": 0}, "what": "one periodic stack of amorphous Sc₀.₇Mg₀.₃O₁.₃₅ and monolayer WS₂, with two interfaces", "formula": "Mg16Sc38W12H8O77S24", "method": "A stack is periodic, with one perfect trigonal prismatic sheet of 12 formula units between the two faces of a film of the insulator. The film was melted and quenched alone by the learned potential PET-MAD, with every mass set to 25 u, and four hydrogens on each face, which extra anions balance (two H₂O in an oxide). Restraints kept it within 21 Å, the anions apart, and each hydrogen on an anion near its face. That potential, with D3's dispersion, laid the sheet on the film and set the stack's height. Then r²SCAN+rVV10 relaxed its atoms for up to about eight steps at Γ, and r²SCAN at one other k-point lined up the sheet and the film's middle by the potentials at their atoms. The insulator's edges are medians over 6 cells of the glass alone, which PET-MAD quenched and r²SCAN relaxed. They are from PBE0 with 1/ε∞ of exact exchange, in one snapshot of PET-MAD's zero-point and 300 K vibrations. The sheet is cut from the 2H crystal, as r²SCAN+rVV10 relaxes that. Its edges are the free sheet's in HSE06, each moved as spin–orbit coupling moves r²SCAN's. The code is our DFT code, but for the crystal, the spin–orbit shifts and the glass's ε∞, which are VASP's.", "check_against_measurements": {"summary": "This method failed its check, against 20 barriers for holes by photoemission on MoS₂ and WS₂ of one or more layers. A change of insulator was 1.31 eV off (root mean square), where 0.5 was allowed and predicting no change gives 1.28. The values were 1.0 eV off, and the worst, one each of TiO₂ and ZnO, 2.5 eV. Three changes of channel on silica were 0.95 eV off, against 0.57. Six conduction edges by internal photoemission were from 0.4 eV too low to 1.4 eV too high. These figures are from before hydrogen was tethered to the anions in the melt. The channel's gap, which the barrier for electrons subtracts, is unchecked, as are the density, the permittivity and the bonds.", "properties": {}}, "caveats": ["The barriers rest on the dipoles of the film's faces, which the potential and the assumed amount of hydrogen set, and the standard errors leave that out. The potential feels no long-range field, and nothing keeps a film unpolarised. So a stack's barriers are for the film's middle, between faces whose own can differ by 2 eV. An insulator that is grown on a sheet may meet it quite differently, and its screening of the sheet's gap isn't included.", "A stack has a gap if r²SCAN gives it over 0.3 eV at its one k-point. The others are averaged in, and the mean is unsound if they are the majority.", "By our own rule, a cell is partly crystallised if its cations' strongest Bragg peak is over half a perfect crystal's. Glassy ones have 0.15 to 0.4 of it, and some lie between.", "The hybrid's gaps of these glasses can miss those of real films by about 2 eV either way. Silica's is 9.9 eV against a measured 8.9 (Afanas'ev and Stesmans, 2000).", "The quick quench leaves defects in some films, such as molecules of water, or silicon with under four anions."], "this_stack": {"electron_barrier_ev": 2.618, "hole_barrier_ev": 1.136, "r2scan_gap_at_one_k_point_ev": 2.02}, "mean_of_all_stacks": {"electron_barrier_ev": 2.591, "hole_barrier_ev": 1.164, "percent_with_a_gap": 100.0}, "partly_crystallised": false, "strongest_bragg_peak_of_the_cations": 0.207, "closest_pair_across_without_hydrogen": {"atoms": "S–O", "angstrom": 2.89}, "hydrogens_on_no_anion": 0, "oxygens_with_two_or_more_hydrogens": 0, "quench_ps": 14.7, "structure_from_learned_potential": {"lattice_angstrom": [[10.97, 0.0, 0.0], [-5.485, 9.5, 0.0], [0.0, 0.0, 24.471]], "sites_fractional": [["W", 0.1641, 0.6626, 0.0655], ["S", 0.8328, 0.3298, 0.0007], ["S", 0.8288, 0.3286, 0.1287], ["W", 0.3291, 0.9926, 0.0648], ["S", 0.9977, 0.6638, 0.0017], ["S", 0.9963, 0.6609, 0.1295], ["W", 0.1639, 0.1643, 0.0675], ["S", 0.832, 0.8302, 0.0019], ["S", 0.8294, 0.8286, 0.1299], ["W", 0.3307, 0.4957, 0.0657], ["S", 0.9979, 0.1624, 0.0028], ["S", 0.9959, 0.163, 0.1306], ["W", 0.4968, 0.8299, 0.0645], ["S", 0.164, 0.4949, 0.0021], ["S", 0.1642, 0.4961, 0.1296], ["W", 0.4977, 0.3302, 0.0644], ["S", 0.1628, 0.9987, 0.0049], ["S", 0.1646, 0.9951, 0.13], ["W", 0.6646, 0.6623, 0.0651], ["S", 0.329, 0.3283, 0.0019], ["S", 0.3339, 0.3308, 0.1304], ["W", 0.8307, 0.9956, 0.0661], ["S", 0.4971, 0.6616, 0.0013], ["S", 0.4982, 0.6649, 0.1278], ["W", 0.666, 0.1621, 0.0637], ["S", 0.3289, 0.8279, 0.0006], ["S", 0.331, 0.8292, 0.1292], ["W", 0.83, 0.4954, 0.0648], ["S", 0.496, 0.1612, 0.0004], ["S", 0.4974, 0.1599, 0.125], ["W", 0.9959, 0.8282, 0.0666], ["S", 0.664, 0.4962, 0.0008], ["S", 0.6634, 0.495, 0.1288], ["W", 0.997, 0.329, 0.0661], ["S", 0.6658, 0.9949, 0.0007], ["S", 0.6633, 0.9967, 0.1287], ["O", 0.9871, 0.3414, 0.4386], ["O", 0.4846, 0.4388, 0.6901], ["Sc", 0.9378, 0.6917, 0.5576], ["Sc", 0.1538, 0.5615, 0.3513], ["Sc", 0.0614, 0.9932, 0.4507], ["Sc", 0.6201, 0.9717, 0.3672], ["Sc", 0.413, 0.0336, 0.6455], ["Sc", 0.5863, 0.6126, 0.5696], ["O", 0.7199, 0.5332, 0.4032], ["O", 0.5313, 0.2468, 0.2376], ["O", 0.2711, 0.9808, 0.7037], ["Sc", 0.5182, 0.235, 0.7466], ["Mg", 0.3187, 0.3696, 0.74], ["O", 0.84, 0.2469, 0.6479], ["Sc", 0.4115, 0.729, 0.4464], ["O", 0.5561, 0.9871, 0.2884], ["Mg", 0.3408, 0.6635, 0.8101], ["O", 0.6942, 0.6564, 0.6396], ["Sc", 0.4117, 0.9358, 0.7717], ["Sc", 0.3574, 0.896, 0.3006], ["O", 0.7031, 0.7526, 0.7404], ["O", 0.7915, 0.0752, 0.7649], ["O", 0.8229, 0.4848, 0.6054], ["O", 0.6919, 0.4125, 0.7505], ["O", 0.275, 0.6865, 0.2926], ["Sc", 0.409, 0.2027, 0.509], ["O", 0.1318, 0.4682, 0.6448], ["Sc", 0.7151, 0.0592, 0.6914], ["O", 0.8178, 0.1961, 0.5267], ["Sc", 0.826, 0.8723, 0.342], ["Sc", 0.1199, 0.0544, 0.5802], ["Sc", 0.6261, 0.0954, 0.4869], ["O", 0.7504, 0.6551, 0.5208], ["O", 0.5346, 0.4123, 0.3273], ["O", 0.5021, 0.8456, 0.8127], ["Sc", 0.5366, 0.5349, 0.3944], ["O", 0.4096, 0.8523, 0.379], ["O", 0.806, 0.8634, 0.8538], ["Sc", 0.2366, 0.5805, 0.5816], ["Mg", 0.7619, 0.4965, 0.3258], ["O", 0.3987, 0.0191, 0.479], ["O", 0.3232, 0.0748, 0.5772], ["Sc", 0.5382, 0.2489, 0.3745], ["O", 0.2034, 0.1845, 0.5007], ["O", 0.8636, 0.8305, 0.4183], ["O", 0.6026, 0.0479, 0.5919], ["Sc", 0.8607, 0.8341, 0.6791], ["O", 0.3615, 0.5578, 0.7516], ["O", 0.9106, 0.0099, 0.4991], ["Sc", 0.1671, 0.043, 0.3258], ["O", 0.1147, 0.9023, 0.8944], ["O", 0.1897, 0.4476, 0.5162], ["O", 0.2294, 0.9134, 0.8084], ["O", 0.1031, 0.6465, 0.5534], ["Mg", 0.1912, 0.542, 0.7187], ["O", 0.0541, 0.3505, 0.3281], ["O", 0.8534, 0.7007, 0.3147], ["O", 0.4598, 0.341, 0.4382], ["O", 0.1101, 0.2561, 0.7374], ["O", 0.4857, 0.1259, 0.816], ["Mg", 0.1386, 0.7525, 0.8609], ["Mg", 0.7023, 0.472, 0.4815], ["Sc", 0.0239, 0.2328, 0.5007], ["O", 0.2151, 0.9382, 0.2628], ["Sc", 0.504, 0.8343, 0.5998], ["O", 0.3214, 0.834, 0.6164], ["Sc", 0.2994, 0.0976, 0.8403], ["Mg", 0.4376, 0.6597, 0.3067], ["O", 0.0262, 0.182, 0.5793], ["O", 0.9775, 0.9829, 0.2887], ["O", 0.3773, 0.7628, 0.5232], ["O", 0.9232, 0.6244, 0.7008], ["Mg", 0.345, 0.4114, 0.4932], ["Mg", 0.1696, 0.0939, 0.72], ["O", 0.3374, 0.5234, 0.3719], ["O", 0.1949, 0.6645, 0.4287], ["O", 0.912, 0.5756, 0.4774], ["O", 0.2076, 0.1847, 0.6475], ["O", 0.9771, 0.6919, 0.8127], ["O", 0.3708, 0.0739, 0.3519], ["O", 0.622, 0.2771, 0.5145], ["O", 0.5616, 0.8509, 0.6786], ["O", 0.712, 0.3023, 0.3236], ["O", 0.1096, 0.1039, 0.8373], ["Sc", 0.7332, 0.8229, 0.4807], ["O", 0.2184, 0.6331, 0.8719], ["O", 0.2355, 0.2407, 0.2892], ["Sc", 0.9746, 0.8832, 0.8273], ["Sc", 0.4252, 0.3513, 0.2598], ["Mg", 0.2045, 0.32, 0.3586], ["O", 0.4273, 0.6205, 0.6123], ["O", 0.2439, 0.7238, 0.7531], ["Sc", 0.8816, 0.4981, 0.7819], ["O", 0.1242, 0.1356, 0.3909], ["Mg", 0.0534, 0.2483, 0.6563], ["Sc", 0.2647, 0.866, 0.5407], ["O", 0.9898, 0.8569, 0.612], ["Sc", 0.0609, 0.5256, 0.4801], ["Mg", 0.672, 0.1795, 0.2589], ["O", 0.9558, 0.5304, 0.3591], ["O", 0.8827, 0.3465, 0.8338], ["Sc", 0.5292, 0.652, 0.6954], ["Mg", 0.9529, 0.2622, 0.7764], ["Sc", 0.9686, 0.1669, 0.2797], ["Sc", 0.8171, 0.0457, 0.5777], ["O", 0.6581, 0.1616, 0.4098], ["Sc", 0.6959, 0.8827, 0.7974], ["O", 0.5434, 0.0763, 0.7143], ["O", 0.6174, 0.9119, 0.4514], ["O", 0.9941, 0.4382, 0.7395], ["Mg", 0.9507, 0.4611, 0.6614], ["Sc", 0.9384, 0.6803, 0.4056], ["Mg", 0.2974, 0.9227, 0.4129], ["O", 0.0937, 0.8795, 0.512], ["O", 0.5083, 0.6148, 0.4686], ["O", 0.5604, 0.2686, 0.6446], ["Sc", 0.8674, 0.2931, 0.3708], ["O", 0.1116, 0.8786, 0.3899], ["O", 0.4589, 0.5503, 0.2471], ["Sc", 0.7019, 0.4918, 0.6736], ["O", 0.6132, 0.7614, 0.3503], ["O", 0.6698, 0.837, 0.5585], ["O", 0.0057, 0.9132, 0.7416], ["O", 0.8567, 0.0075, 0.6557], ["O", 0.458, 0.3986, 0.5541], ["O", 0.3342, 0.2188, 0.7718], ["O", 0.8275, 0.0765, 0.3471], ["Mg", 0.4035, 0.3095, 0.6271], ["Sc", 0.1054, 0.7919, 0.7354], ["Sc", 0.7159, 0.2724, 0.5907], ["O", 0.8435, 0.1881, 0.2359], ["H", 0.4911, 0.1975, 0.2036], ["H", 0.1627, 0.9099, 0.2292], ["H", 0.9264, 0.7468, 0.2877], ["H", 0.4591, 0.5867, 0.2111], ["H", 0.2039, 0.5795, 0.9046], ["H", 0.0795, 0.9107, 0.9292], ["H", 0.1104, 0.1635, 0.8076], ["H", 0.8148, 0.2897, 0.8609]]}, "structure_after_r2scan": {"lattice_angstrom": [[10.97, 0.0, 0.0], [-5.485, 9.5, 0.0], [0.0, 0.0, 24.471]], "sites_fractional": [["W", 0.2477, 0.6932, 0.0683], ["S", 0.9158, 0.3602, 0.0035], ["S", 0.9134, 0.3587, 0.1326], ["W", 0.4155, 0.0265, 0.0686], ["S", 0.081, 0.6932, 0.0042], ["S", 0.0809, 0.6926, 0.1325], ["W", 0.2474, 0.1931, 0.0693], ["S", 0.9134, 0.8593, 0.0049], ["S", 0.9141, 0.859, 0.1328], ["W", 0.4147, 0.5269, 0.0686], ["S", 0.0812, 0.1927, 0.0047], ["S", 0.0793, 0.1925, 0.1333], ["W", 0.5816, 0.8598, 0.0674], ["S", 0.2478, 0.526, 0.0045], ["S", 0.247, 0.5268, 0.1325], ["W", 0.5818, 0.3589, 0.0688], ["S", 0.2497, 0.0286, 0.0051], ["S", 0.2485, 0.0263, 0.1325], ["W", 0.7472, 0.6922, 0.0684], ["S", 0.4143, 0.359, 0.005], ["S", 0.415, 0.3602, 0.133], ["W", 0.9136, 0.0259, 0.0686], ["S", 0.5809, 0.6919, 0.0037], ["S", 0.5822, 0.695, 0.1321], ["W", 0.7494, 0.1925, 0.0674], ["S", 0.4139, 0.8598, 0.0038], ["S", 0.4152, 0.8593, 0.1324], ["W", 0.9145, 0.5256, 0.0681], ["S", 0.5813, 0.1929, 0.004], ["S", 0.585, 0.1921, 0.1318], ["W", 0.0814, 0.86, 0.0685], ["S", 0.7472, 0.5253, 0.0043], ["S", 0.7483, 0.5259, 0.1328], ["W", 0.0804, 0.3595, 0.0686], ["S", 0.7487, 0.0257, 0.0032], ["S", 0.7467, 0.0256, 0.132], ["O", 0.9708, 0.3373, 0.4358], ["O", 0.4669, 0.4337, 0.6891], ["Sc", 0.9171, 0.6844, 0.557], ["Sc", 0.1293, 0.5525, 0.3508], ["Sc", 0.0393, 0.9852, 0.4501], ["Sc", 0.599, 0.9627, 0.3672], ["Sc", 0.3923, 0.0256, 0.6439], ["Sc", 0.5677, 0.6073, 0.5695], ["O", 0.6989, 0.5279, 0.402], ["O", 0.4672, 0.1983, 0.2381], ["O", 0.2537, 0.9768, 0.7033], ["Sc", 0.4996, 0.2298, 0.7434], ["Mg", 0.3003, 0.365, 0.7385], ["O", 0.8168, 0.2377, 0.646], ["Sc", 0.39, 0.7194, 0.4456], ["O", 0.5333, 0.9746, 0.2876], ["Mg", 0.3225, 0.6592, 0.8088], ["O", 0.6759, 0.6528, 0.6398], ["Sc", 0.3938, 0.9324, 0.7707], ["Sc", 0.3363, 0.8877, 0.3009], ["O", 0.6835, 0.7521, 0.7404], ["O", 0.774, 0.0703, 0.7658], ["O", 0.8021, 0.4785, 0.6045], ["O", 0.6755, 0.4058, 0.7485], ["O", 0.2496, 0.6785, 0.2918], ["Sc", 0.3877, 0.1941, 0.5074], ["O", 0.1114, 0.4611, 0.6439], ["Sc", 0.6982, 0.0532, 0.6921], ["O", 0.7995, 0.1905, 0.5249], ["Sc", 0.8034, 0.8625, 0.3409], ["Sc", 0.1003, 0.0483, 0.5793], ["Sc", 0.6042, 0.0867, 0.4866], ["O", 0.7304, 0.6493, 0.5199], ["O", 0.5134, 0.4031, 0.3255], ["O", 0.4835, 0.841, 0.8122], ["Sc", 0.5149, 0.5269, 0.3926], ["O", 0.3885, 0.8421, 0.3778], ["O", 0.7915, 0.859, 0.855], ["Sc", 0.2168, 0.5746, 0.5809], ["Mg", 0.7401, 0.4883, 0.3251], ["O", 0.3775, 0.0106, 0.4775], ["O", 0.302, 0.0663, 0.5758], ["Sc", 0.5155, 0.2384, 0.3735], ["O", 0.1828, 0.1762, 0.4997], ["O", 0.8427, 0.8235, 0.4171], ["O", 0.5778, 0.0412, 0.5865], ["Sc", 0.8421, 0.8303, 0.6793], ["O", 0.3424, 0.5534, 0.7501], ["O", 0.8904, 0.0026, 0.4983], ["Sc", 0.146, 0.0357, 0.3263], ["O", 0.1009, 0.8986, 0.8969], ["O", 0.1698, 0.4414, 0.5151], ["O", 0.2116, 0.9105, 0.8084], ["O", 0.0823, 0.6393, 0.5524], ["Mg", 0.1715, 0.538, 0.7174], ["O", 0.0305, 0.342, 0.3256], ["O", 0.8288, 0.6914, 0.3125], ["O", 0.4392, 0.3324, 0.4363], ["O", 0.0917, 0.2504, 0.7368], ["O", 0.47, 0.1237, 0.8143], ["Mg", 0.1226, 0.7499, 0.8604], ["Mg", 0.6794, 0.465, 0.4807], ["Sc", 0.0032, 0.2265, 0.4991], ["O", 0.2103, 0.9476, 0.2578], ["Sc", 0.4845, 0.8289, 0.5977], ["O", 0.3004, 0.8254, 0.6152], ["Sc", 0.2854, 0.097, 0.8383], ["Mg", 0.4135, 0.6524, 0.3067], ["O", 0.0067, 0.1764, 0.578], ["O", 0.9572, 0.9735, 0.2875], ["O", 0.3564, 0.755, 0.5218], ["O", 0.905, 0.6203, 0.7004], ["Mg", 0.3254, 0.4045, 0.4927], ["Mg", 0.1505, 0.0893, 0.7191], ["O", 0.3133, 0.516, 0.3716], ["O", 0.1716, 0.6608, 0.4277], ["O", 0.8895, 0.567, 0.4767], ["O", 0.1889, 0.1794, 0.6463], ["O", 0.9607, 0.6889, 0.8127], ["O", 0.3478, 0.0628, 0.3515], ["O", 0.6012, 0.2695, 0.5127], ["O", 0.5447, 0.8476, 0.6758], ["O", 0.6881, 0.2929, 0.32], ["O", 0.0962, 0.1025, 0.8375], ["Sc", 0.7122, 0.8151, 0.4799], ["O", 0.1987, 0.6262, 0.8708], ["O", 0.2116, 0.2332, 0.2889], ["Sc", 0.9612, 0.8812, 0.8278], ["Sc", 0.3995, 0.3385, 0.2594], ["Mg", 0.1797, 0.3128, 0.3582], ["O", 0.4084, 0.6152, 0.6113], ["O", 0.2256, 0.7202, 0.7522], ["Sc", 0.8644, 0.4953, 0.7808], ["O", 0.1009, 0.1276, 0.3898], ["Mg", 0.0343, 0.2423, 0.6553], ["Sc", 0.2437, 0.8585, 0.5394], ["O", 0.9704, 0.8513, 0.6111], ["Sc", 0.0399, 0.519, 0.4795], ["Mg", 0.6424, 0.1648, 0.2569], ["O", 0.9311, 0.5203, 0.3586], ["O", 0.8698, 0.3458, 0.8344], ["Sc", 0.5111, 0.6492, 0.6944], ["Mg", 0.9359, 0.2578, 0.7764], ["Sc", 0.9458, 0.1573, 0.2791], ["Sc", 0.7983, 0.0405, 0.5768], ["O", 0.6374, 0.154, 0.4081], ["Sc", 0.6789, 0.8788, 0.7994], ["O", 0.5247, 0.069, 0.7125], ["O", 0.5953, 0.9035, 0.4503], ["O", 0.9746, 0.432, 0.7383], ["Mg", 0.9292, 0.4521, 0.6603], ["Sc", 0.9165, 0.6721, 0.4054], ["Mg", 0.2716, 0.9071, 0.4126], ["O", 0.0721, 0.8701, 0.51], ["O", 0.4882, 0.6068, 0.4672], ["O", 0.5397, 0.2607, 0.6439], ["Sc", 0.8446, 0.2851, 0.3692], ["O", 0.0889, 0.8707, 0.3872], ["O", 0.427, 0.5375, 0.2469], ["Sc", 0.6837, 0.487, 0.6725], ["O", 0.5905, 0.7508, 0.3501], ["O", 0.6504, 0.8307, 0.5574], ["O", 0.9879, 0.9089, 0.7419], ["O", 0.84, 0.0036, 0.6551], ["O", 0.4402, 0.3923, 0.5526], ["O", 0.3163, 0.2139, 0.7701], ["O", 0.8055, 0.0676, 0.3453], ["Mg", 0.385, 0.3042, 0.6259], ["Sc", 0.087, 0.7882, 0.7346], ["Sc", 0.6932, 0.2653, 0.5891], ["O", 0.8196, 0.1791, 0.234], ["H", 0.3797, 0.1072, 0.2358], ["H", 0.1331, 0.8915, 0.2338], ["H", 0.8996, 0.7397, 0.2848], ["H", 0.4034, 0.5623, 0.2123], ["H", 0.1496, 0.5419, 0.892], ["H", 0.0569, 0.9017, 0.9304], ["H", 0.0947, 0.1608, 0.8077], ["H", 0.7919, 0.2828, 0.8571]]}, "definitions": "The barrier for holes is the channel's valence edge less the insulator's, and that for electrons is the insulator's conduction edge less the channel's. By our own rule, the glass's valence edge passes over one filled level for every 20 anions, which in oxides usually puts it 0.2 to 0.7 eV under the highest, and with nitrogen can put it further. Its conduction edge passes over up to as many empty levels that are spread over fewer than ten atoms.", "run_times": ["r²SCAN and HSE06 on the channel in our DFT code, 2 runs (3 to 12 atoms): 22 to 28 s each on 16 vCPUs (AMD EPYC, Intel Xeon).", "melt, quench and vibrations of the glass with PET-MAD, 6 runs (113 atoms): 2,331 to 2,720 s each on 4 vCPUs (AMD EPYC).", "r²SCAN relaxation of the glass in our DFT code, 6 runs (113 atoms): 90 to 636 s each on 16 vCPUs (AMD EPYC).", "levels of the glass in our DFT code, once with HSE06 and twice with dielectric-dependent PBE0, 6 runs (113 atoms): 336 to 521 s each on 16 vCPUs (AMD EPYC).", "melt and quench of the film with PET-MAD, 16 runs (139 atoms): 885 to 2,662 s each on 4 vCPUs (AMD EPYC, Intel Xeon).", "relaxation of the sheet on the film with PET-MAD and D3, 16 runs (175 atoms): 467 to 805 s each on 4 vCPUs (AMD EPYC).", "r²SCAN+rVV10 relaxation of the stack in our DFT code, 16 runs (175 atoms): 71 to 154 s each on 16 vCPUs (AMD EPYC, Intel Xeon)."]}